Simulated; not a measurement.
{"formula": "Pd6Sn2Ge", "space_group": "P-62m", "property": "orbital make-up of the electronic states", "method": {"name": "r²SCAN, with Löwdin's projections of the states", "program": "our DFT code", "known_error": "In our tests on 61 crystals, our DFT code and VASP agreed within 0.05 eV on a centre and 1 point on a share nine times in ten, but another choice of orbitals often changes a share by 10 to 60% of itself, and typically moves a centre by 0.1 eV, or by 0.3 for an early metal's d and 0.7 for a metal's p."}, "notes": ["Our DFT code projects the states on free atoms' orbitals, made orthogonal by Löwdin's method, and our own script averages over energy, so counts and shares are approximate.", "A shell's centre is the mean energy of the middle 80% of its filled states, over all its element's atoms, and its marks are the means around their 10% and 90% points. Its count includes its share of the bonds, so a formally empty shell has one too.", "Energies are from the Fermi level, and states are counted down to −12 eV, or −17 for Sn 5s, Sn 5p, Ge 4s and Ge 4p. A shell may have gaps between its marks, so its centre is a mean and needn't be a level. Weight in a distant band can pull a mark far out, and the centre too.", "Densities of states are of both spins, and are converged to about 5%, except beside narrow peaks and in dips. Those at the Fermi level are averaged over about 0.1 eV, so beside a steep edge they take in its tail.", "The rest of the states lies in shells that aren't named, such as most elements' outer s, or in no orbital, as between the atoms. Most metals' empty p shells aren't projected on, so their neighbours' counts and shares take in part of that weight.", "These states are calculated without spin–orbit coupling, which would split Sn 5p."], "values": {"filled_shells": {"Pd 4d": {"electrons_per_atom": 9.4, "centre_eV": -3.15, "lower_mark_eV": -5.0, "upper_mark_eV": -1.7}, "Sn 5s": {"electrons_per_atom": 1.4, "centre_eV": -8.12, "lower_mark_eV": -9.6, "upper_mark_eV": -2.2}, "Sn 5p": {"electrons_per_atom": 2.6, "centre_eV": -3.79, "lower_mark_eV": -6.1, "upper_mark_eV": -0.8}, "Ge 4s": {"electrons_per_atom": 1.4, "centre_eV": -9.47, "lower_mark_eV": -10.9, "upper_mark_eV": -2.0}, "Ge 4p": {"electrons_per_atom": 2.7, "centre_eV": -4.38, "lower_mark_eV": -6.1, "upper_mark_eV": -0.8}}, "states_at_the_fermi_level_per_eV_per_atom": 0.2, "mean_states_per_eV_per_atom_in_ranges_from_the_fermi_level": {"−1.5 to 0 eV": 0.44, "−0.3 to 0 eV": 0.23, "0 to 0.3 eV": 0.18, "0 to 1.5 eV": 0.26}, "shares_at_the_fermi_level_percent": {"Pd 4d": 39, "Sn 5p": 29, "Ge 4p": 12, "Sn 5s": 7, "Ge 4s": 2, "the rest": 11}, "states_at_the_fermi_level_per_eV_per_atom_of_its_element": {"Pd 4d": 0.12, "Sn 5s": 0.061, "Sn 5p": 0.26, "Ge 4s": 0.039, "Ge 4p": 0.22}}, "structure": {"cell": {"a": 7.009, "c": 3.472}, "sites": [["Pd", "3f", 0.2553, 0, 0], ["Pd", "3g", 0.6155, 0, 0.5], ["Sn", "2c", "1/3", "2/3", 0], ["Ge", "1b", 0, 0, 0.5]], "relaxed_in": "r²SCAN", "starting_structure": "a calculated one from the Open Quantum Materials Database"}, "ground_state": {"method": "r²SCAN", "program": "our DFT code", "energy_above_hull_meV_per_atom": 0, "magnetic_order": "none"}, "notes_on_the_results": {"notes": ["Within 1.5 eV of the Fermi level the density of states, per eV and atom and averaged over about 0.1 eV, is highest (0.83) at the lower end of that range. Within 1.5 eV of the Fermi level it is lowest (0.13) at +0.50 eV."]}, "run_times": {"this_property": ["Our DFT code, r²SCAN single point with density of states (9 atoms, 360 k-points, 2,299-point k-mesh for the density of states): 22 s on 16 vCPUs (AMD EPYC)."]}}